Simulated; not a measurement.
{"material": "amorphous Ho₀.₈Ta₀.₂O₁.₇ on GaN", "family": "amorphous insulators on GaN and silicon carbide", "design": {"channel": "GaN", "host": "Ho", "guest": "Ta", "share": 0.2, "nitrogen": 0}, "what": "band alignment of amorphous Ho₀.₈Ta₀.₂O₁.₇ on GaN(0001)", "method": "The line-up is the mean of 10 stacks in r²SCAN, and the insulator's edges are the median of 6 vibrating cells in dielectric-dependent PBE0. All were quenched with the learned potential PET-MAD. The channel's edges are HSE06's, with spin–orbit coupling. The code is our DFT code, but for the channel's lattice and spin–orbit shift and the permittivity, which are VASP's. The interfaces are abrupt, with no interlayer. A stack has a gap if r²SCAN gives it over 0.3 eV at its one k-point. The others are averaged in, and the barriers are unsound if they are the majority. The optical permittivity is from r²SCAN in VASP.", "check_against_measurements": {"summary": "Barriers for holes were compared with 18 photoemission values from three groups, mostly of simple oxides on GaN. A change of insulator within one group's values was 0.63 eV off, against 1.03 eV for predicting no change, but among the metal oxides alone it was hardly better than predicting no change. Barriers for electrons failed the same check (1.6 eV off, no better than no change), and oxynitrides, the interface's own dipole and the other properties are unchecked.", "properties": {"barrier for holes": {"bar": "missed, with an error in a change of 0.63 eV, where 0.5 was allowed and predicting no change gives 1.03", "least_change_taken_as_resolved": "0.65 eV"}}, "failed": {"barrier for electrons": "an error in a change of 1.63 eV, against a bar of 0.50 and 1.60 for predicting no change"}}, "caveats": ["The learned potential treated Ho as Y. DFT has Ho with its 4f shell in the core, so the edges leave out any 4f levels.", "The hybrid's gaps of these glasses can miss those of real films by about 2 eV either way. Silica's is 9.9 eV against a measured 8.9 (Afanas'ev and Stesmans, 2000), and MgO's barriers on GaN are 2.3 eV for holes and 0.1 for electrons, against a measured 1.2 and 2.8 (Supardan and colleagues, 2019)."], "caution": "Some of these results are doubtful; see the notes after them.", "percent_of_stacks_with_a_gap": 100.0, "channel_gap_ev": 3.154, "values": {"electron_barrier_ev": 1.774, "hole_barrier_ev": 0.933, "insulator_gap_ev": 5.861, "density_g_cm3": 8.463, "optical_permittivity": 3.888}, "standard_errors_of_sampling": {"electron_barrier_ev": 0.129, "hole_barrier_ev": 0.122, "insulator_gap_ev": 0.097, "density_g_cm3": 0.083, "optical_permittivity": 0.046}, "definitions": "The barrier for holes is the channel's valence edge less the insulator's, and that for electrons is the insulator's conduction edge less the channel's. By our own rule, the glass's valence edge passes over one filled level for every 20 anions, which in oxides usually puts it 0.2 to 0.7 eV under the highest, and with nitrogen can put it further. Its conduction edge passes over up to as many empty levels that are spread over fewer than ten atoms.", "notes_on_the_results": {"known_limit": "Against 12 measured cases on GaN and SiC, ten of this method's conduction edges were within about 0.8 eV, as often high as low. MgO's was about 3 eV too low, and that of an oxide of Al and Ti 1.5 eV too high. So a change in the barrier for electrons between insulators was no better than predicting none. Where our DFT code holds a lanthanide's 4f shell in the core, it uses pslibrary's PAW files with an added f projector. That projector was set by agreement with VASP, so a repeat in VASP isn't wholly independent. "}, "run_times": ["r²SCAN and HSE06 on the channel's crystal in our DFT code (4 atoms): 11 s on 16 vCPUs (Intel Xeon).", "melt, quench and vibrations of the glass with PET-MAD, 6 runs (97 atoms): 1,754 to 2,064 s each on 4 vCPUs (AMD EPYC).", "r²SCAN relaxation of the glass in our DFT code, 6 runs (97 atoms): 87 to 272 s each on 16 vCPUs (AMD EPYC).", "levels of the glass in our DFT code, once with HSE06 and twice with dielectric-dependent PBE0, 6 runs (97 atoms): 202 to 281 s each on 16 vCPUs (AMD EPYC).", "melt and quench of the insulator on the channel with PET-MAD, 10 runs (285 atoms): 1,147 to 1,678 s each on 16 vCPUs (AMD EPYC).", "r²SCAN relaxation of the stack in our DFT code, 10 runs (375 atoms): 529 to 1,719 s each on 16 vCPUs (AMD EPYC, Intel Xeon)."]}